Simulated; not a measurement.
{"formula": "W5Ge3", "space_group": "I4/mcm", "property": "surface energy and work function", "of": {"face": "(1 0 0)", "termination": "W, with Ge at 0.98 Å beneath it as cut"}, "method": {"name": "r²SCAN on a slab", "program": "dft", "known_error": "In our r²SCAN tests, work functions were 0.2 eV too low on average and up to 0.7 (37 faces of 16 crystals), and five elements' mean surface energies within 21% of measurement; compounds' are untested."}, "notes": ["The surface stress is rough: in our test on one face of a metal, it went from 0.8 to 1.9 N/m with the mesh and the thickness.", "The cut isn't flat, but goes round some atoms.", "The cut breaks 32.5 W–Ge (2.58 to 2.69 Å) and 32.5 W–W (3.31 to 3.36 Å) bonds per nm², for the two new faces together.", "The slab is bare and stoichiometric. A learned potential (PET-OMat) chose its cut and starting positions, from which r²SCAN relaxed it. A reconstruction may have been missed, and no other thickness was tried.", "The values leave out spin–orbit coupling."], "caution": "The crystal's structure or ground state is in some doubt; see the notes after the results.", "structure": {"cell": {"a": 9.822, "c": 5.012}, "sites": [["W", "4b", 0, 0.5, 0.25], ["W", "16k", 0.075, 0.2303, 0], ["Ge", "4a", 0, 0, 0.25], ["Ge", "8h", 0.1695, 0.6695, 0]], "relaxed_in": "r²SCAN", "starting_structure": "a calculated one from the Materials Project", "slab": {"atoms": 48, "thickness_A": 14.7, "surface_cell": {"a": 5.01, "b": 9.82, "gamma": 90.0}}}, "values": {"surface_energy_J_per_m2": 1.49, "work_function_eV": 4.19, "tensile_surface_stress_averaged_over_directions_N_per_m": 2.8, "outer_atoms_move_out_from_slab_middle_A": {"W": -0.42}}, "ground_state": {"method": "r²SCAN", "program": "dft", "energy_above_hull_meV_per_atom": 225, "magnetic_order": "none"}, "notes_on_the_results": {"notes": ["The remaining notes are on the crystal's structure and ground state.", "Learned potentials relaxed some other structures of this formula and put them higher, and DFT didn't calculate them, so one may still be lower."]}, "run_times": {"this_property": ["The learned potential PET-OMat, first guess at the structure, which DFT may not use (16 atoms): 8 s on 4 vCPUs (Intel Xeon).", "The learned potential PET-OMat, screening and relaxations of candidate slabs, 3 runs (at most 112 atoms): from 71 s (1 face) to 3.8 min (12 faces) on 16 vCPUs, summing to 6.6 min.", "r²SCAN relaxation in a fixed cell, 4 runs (cell with vacuum): from 62 s (32 atoms, 64 k-points, 8 steps) to 2.3 min (64 atoms, 20 k-points, 7 steps) on 16 vCPUs (AMD EPYC), summing to 6.2 min.", "r²SCAN single point, 8 runs: from 37 s (16 atoms, 960 k-points) to 2.5 min (32 atoms, 480 k-points) on 16 vCPUs, summing to 11 min.", "Together these used 6.4 vCPU-hours.", "These runs were for 4 cuts of its faces together."]}}